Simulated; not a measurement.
{"formula": "Ca2Cu(SeO2Cl)2(SeO3)2", "space_group": "P-1", "property": "magnetic ordering temperature, exchange couplings and magnons", "method": {"name": "r²SCAN+U (U = 3 eV on Cu) fit to collinear orders' energies, with a classical Monte Carlo", "program": "The DFT code and UppASD 6.0.2", "known_error": "Our tests had too few crystals with such spins to give its error."}, "notes": ["The couplings are from the energies of collinear orders, with the relaxed crystal held. 14 runs were made, in cells of up to 38 atoms. The k-meshes have 18 to 24 points.", "Without a U, this fit gave KCuF₃ five times its measured temperature, so with spins on Cu its temperatures may be far too high.", "The Curie–Weiss temperature is much rougher than an ordering temperature, and can have the wrong sign where couplings compete.", "A coupling's neighbours are the number of such pairs that an atom of its first site has, on average.", "With the same couplings, quantum spins S would have mean-field and Curie–Weiss temperatures (S + 1)/S times as large as these classical ones.", "With a U the couplings and magnons may still be too strong. Classical spins order too low, which can hide that in the temperature.", "The remaining notes are on the crystal's structure and ground state.", "In our tests on ten oxides and oxychlorides of divalent Cu, the gap in r²SCAN with a U missed measured ones by 0.4 eV on average, and was from 1.0 too narrow to 0.4 too wide.", "r²SCAN+U can choose the wrong magnetic order, or give one to a crystal that really has none."], "caution": "Some of these results are doubtful; see the notes after them.", "structure": {"cell": {"a": 5.302, "b": 7.308, "c": 9.01, "alpha": 67.31, "beta": 77.95, "gamma": 79.47}, "sites": [["Ca", "2i", 0.1906, 0.0919, 0.5951], ["Cu", "1a", 0, 0, 0], ["Se", "2i", 0.2665, 0.5368, 0.6617], ["Se", "2i", 0.4084, 0.1326, 0.1462], ["Cl", "2i", 0.1043, 0.5794, 0.1443], ["O", "2i", 0.1413, 0.0103, 0.1825], ["O", "2i", 0.147, 0.7701, 0.5662], ["O", "2i", 0.2596, 0.416, 0.5419], ["O", "2i", 0.3358, 0.0525, 0.8565], ["O", "2i", 0.4208, 0.1237, 0.3343]], "relaxed_in": "r²SCAN+U (U = 3 eV on Cu)", "starting_structure": "a calculated one from the Open Quantum Materials Database"}, "values": {"neel_temperature_K": null, "mean_field_temperature_K": 11, "curie_weiss_temperature_K": -11, "model_keeps_the_order": true, "magnon_bandwidth_meV": 5.5, "fastest_magnon_speed_km_per_s": 4.4, "mean_spins_with_what_they_induce_μB": {"Cu": 1.0}, "chief_couplings": [{"pair": "Cu–Cu", "distance_Å": 5.3, "neighbours": 2, "spins": "opposed", "J_meV": -1.35}, {"pair": "Cu–Cu", "distance_Å": 9.01, "neighbours": 2, "spins": "opposed", "J_meV": -0.01}]}, "ground_state": {"method": "r²SCAN+U", "program": "dft", "energy_above_hull_meV_per_atom": 9, "magnetic_order": "antiferromagnetic"}, "notes_on_the_results": {"notes": ["They are fitted to E = −Σ J e·e over pairs of unit vectors, so a positive J favours parallel spins. There are 5 couplings, out to 9.2 Å, which take in those of longer bonds. Of the couplings, 3 are too small to tell from none, and taken as none. The fit misses the energies by 0.01 meV per spin, where those energies span 2.7 meV per spin.", "All of one atom's couplings add up to: Cu +2.74 meV. In such a sum each counts as positive where it favours this order. In the model, parallel spins lie 2.7 meV per spin above this order, with the structure held.", "In the model this order is stable against every small turn, so no spiral, canting or other order lies lower.", "In a classical Monte Carlo (UppASD) it orders at 1.1 K, against 11 K in mean field. Its couplings of over a twentieth of the strongest join the spins only into chains. The Monte Carlo's figure then rests on what little holds the order together, and on the shape of the sample that was simulated, so it isn't given as a value. Whether and where the real crystal orders would also depend on quantum fluctuations and on the anisotropy, which is left out.", "The magnons are from linear spin-wave theory without anisotropy. The long waves' speed in the slowest direction couldn't be settled.", "The remaining notes are on the crystal's structure and ground state.", "The crystal's relaxation moved far from the starting structure."]}, "run_times": {"this_property": ["r²SCAN+U single point, 14 runs (38 atoms, spin-polarised): from 9 s (18 k-points) to 69 s (24 k-points) on 16 vCPUs, summing to 8.6 min.", "UppASD, classical Heisenberg Monte Carlo temperature scan with the model's ground state and spin waves (2 spins and 4 couplings per cell, supercells of some thousands of spins): 19 s on 16 vCPUs (AMD EPYC).", "Together these used 2.4 vCPU-hours."]}}